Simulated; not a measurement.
{"fragment": "CO", "formula": "CO", "covered_by": "O*, 4 in the cell, or 3.7 a nm²", "face": "Ir(211)", "about": "Part of a network of reactions for the thermal atomic layer deposition of Ir on itself. The slab was cut from the crystal at rev-vdW-DF2's lattice (a = 3.859 Å), and is 8.5 Å thick, with its lowest 50% of atoms held. It has (111) terraces three atoms wide, between (100) steps. In rev-vdW-DF2's tests of this slab with Cl, CO and an adatom, a finer k-mesh than the energies' moved an energy of adsorption by up to 0.008 eV (0.4%), a wider cell (where the site was the same) by 0.009 eV (0.5%), and more held layers by 0.02 eV (1.2%), where the percentages are of those energies' mean size.", "method": "Plane-wave PAW DFT in our DFT code. rev-vdW-DF2 made the structures and vibrations, from starts that learned potentials proposed, and r²SCAN+rVV10, optB88-vdW and RPBE are single points on those structures. optB88-vdW is close kin to rev-vdW-DF2, so their agreement shows little. RPBE has no dispersion, so it binds large fragments too weakly, to the slab and to each other. A star marks what is adsorbed. Energies are electronic, with no zero-point energy unless they say so. PET-MAD ran with D3 dispersion. The slab is Ir72, with its lowest 36 atoms held, in a cell of 1.09 nm² by 25 Å, with a dipole correction. Its k-mesh is 2×2 shifted for structures and 3×3 shifted for energies, which are extrapolated from a Gaussian smearing of 0.2 eV. Each energy had a search for lower electronic states. rev-vdW-DF2's also tested for a magnet, and the other methods have spin only where it found one. In a bond or a structure the slab's atoms are marked (s) and the layer's (l), and z is from the slab's highest atom under the layer alone. Atoms count as bonded within 1.22 times the sum of their covalent radii plus 0.1 Å, and hollows of different stacking aren't told apart. Wavenumbers are with the slab held still, so by the reduced mass the stretch of a bond to one of its atoms is too low, by up to about half where that atom is much the lighter. The layer is held still too, so the stretch of a heavy atom's bond to one of its light atoms can be several times too low. The layer's copies are spectators, and whatever the equation names is added to them. Every structure has that same count, which stay whole on the slab but are arranged anew, and its energy is taken against the layer alone, as its own search arranged it, which needn't be the lowest way. What is added can squeeze the spectators into the rest of a small cell, which can cost more than on a wide face at this coverage. Only a metal atom that is added, bare or in a complex, may bond to spectators, and not if one of its ligands is their like. Any other bond to one counts as another species, and so as another step. Whether such a layer would form, or last at a process's temperature, isn't tested here.", "the_layer_alone_in_rev-vdW-DF2": {"copies_by_their_bonds": {"O to 2 Ir": 4}}, "known_errors": ["Against 9 binding energies of H, O and small molecules on Ru, Rh and Ir, derived from measurements, the mean absolute error was 0.33 eV (29% of the mean size) in rev-vdW-DF2, 0.49 (43%) in r²SCAN+rVV10, 0.33 (29%) in optB88-vdW and 0.29 (25%) in RPBE. In rev-vdW-DF2, all of them were too strong. RPBE's error is mostly that of NH₃ and two alkanes, which it binds too weakly or not at all. In rev-vdW-DF2, 7 differences between them of over 0.2 eV (0.61 on average) were 25% off, and 100% had the right sign. So rev-vdW-DF2 missed our pass mark (0.2 eV and 25%, with differences under 50% off and 85% right in sign). Trends between faces are barely tested. No measured case had a halogen, a precursor or a large ligand, or was on Mo or a compound.", "That check is of clean faces. Among spectators only two values were checked, water's binding among O on Ru and CO's barrier to burning among O on Rh (with 0.44 of a layer, against the measured 0.5), and the mean absolute error was 0.18 eV (20% of the mean size) in rev-vdW-DF2, 0.33 (37%) in r²SCAN+rVV10, 0.18 (21%) in optB88-vdW and 0.27 (30%) in RPBE. These are too few for a pass.", "A lower arrangement may exist. A fragment that is no step's reactant has seldom had such a start.", "Of 161 random states and tops on covered faces, a search twice as long from another seed found one lower by over 0.1 eV for 29 (18%), by 1.12 eV at most, and only a higher one for 25. It found one for 1 of the 2 that had none.", "In 14 random cases with no spin in the narrower cells, VASP's r²SCAN+rVV10 gave the saddles' heights over their two ends within 0.008 eV of this program's on average (1.0% of their mean size), and 0.04 eV at worst."], "search": "The learned potential PET-MAD relaxed 68 starts, and then 32 changes to the lowest. Another learned potential relaxed the lowest again. DFT relaxed 4 of the proposed structures.", "reaction": "CO(g) → CO*", "its_energy_eV": {"covered": {"rev-vdW-DF2": -2.05, "r²SCAN+rVV10": -2.27, "optB88-vdW": -2.02, "RPBE": -1.6, "range": "0.67 eV, 34% of their mean size (0.25 eV without RPBE)", "signs": "agree"}, "clean": {"rev-vdW-DF2": -2.45, "r²SCAN+rVV10": -2.71, "optB88-vdW": -2.4, "RPBE": -2.14}}, "rise_from_the_clean_face_eV": {"rev-vdW-DF2": 0.4, "r²SCAN+rVV10": 0.44, "optB88-vdW": 0.37, "RPBE": 0.54, "range": "0.17 eV, 39% of their mean size (0.07 eV without RPBE)", "signs": "agree"}, "in_rev-vdW-DF2": {"bonded": "C to 1 Ir", "bonded_on_the_clean_face": "C to 1 Ir", "bonds_to_the_slab_Å": {"C1–Ir(s)": [1.86]}, "own_bonds_Å": {"C1–O2": 1.15}, "bader_charge_e": -0.07, "bader_charges_e": {"C1": 0.99, "O2": -1.06}, "work_function_eV": {"the_layer_alone": 6.24, "with_it": 6.26}, "wavenumbers_cm-1": "63 75 440 454 477 2024", "to_the_nearest_spectators_Å": ["C1–O(l) 3.26", "O2–O(l) 3.34", "O2–O(l) 4.32"], "structure_Å": "C1 0.00 0.00 1.09; O2 -0.23 -0.28 2.18; Ir(s) 0.37 0.45 -0.68; O(l) 2.06 2.52 1.13; O(l) -2.28 -2.80 1.42; O(l) -4.41 -0.90 1.25"}, "run_times": ["a search for a fragment's layers with the learned potential PET-MAD (94 atoms): 4,144 s on 16 vCPUs (AMD EPYC).", "anneals by molecular dynamics, and relaxations with a learned potential, and not DFT (76 atoms): 67 s on one shared H100.", "relaxations with a learned potential, and not DFT, 2 runs (76 to 78 atoms): 1 to 3 s each on one shared H100.", "rev-vdW-DF2 relaxation of a slab in our DFT code, 9 runs (76 to 78 atoms): 75 to 359 s each on 16 vCPUs (AMD EPYC, Intel Xeon).", "rev-vdW-DF2 single point on a slab in our DFT code, with a search for lower electronic states, 3 runs (76 to 78 atoms): 44 to 356 s each on 16 vCPUs (AMD EPYC, Intel Xeon).", "a search for a fragment's poses with the learned potential PET-MAD (74 atoms): 159 s on 16 vCPUs (AMD EPYC).", "a search for a fragment's poses among spectators with the learned potential PET-MAD (78 atoms): 304 s on 16 vCPUs (Intel Xeon).", "r²SCAN+rVV10 single point on a slab in our DFT code, with a search for lower electronic states, 2 runs (76 to 78 atoms): 210 to 220 s each on 16 vCPUs (AMD EPYC).", "optB88-vdW single point on a slab in our DFT code, with a search for lower electronic states, 2 runs (76 to 78 atoms): 52 to 125 s each on 16 vCPUs (AMD EPYC, Intel Xeon).", "RPBE single point on a slab in our DFT code, with a search for lower electronic states, 2 runs (76 to 78 atoms): 50 to 83 s each on 16 vCPUs (AMD EPYC, Intel Xeon).", "rev-vdW-DF2 force constants of an adsorbate by finite differences in our DFT code (78 atoms): 328 s on 16 vCPUs (Intel Xeon)."]}